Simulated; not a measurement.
{"property": "binding of a point defect to a dislocation", "host": "Si", "host_structure": "diamond-cubic", "dislocation": "perfect 60° dislocation", "burgers_vector": "1/2⟨110⟩, 3.85 Å long", "line": "⟨110⟩", "glide_plane": "{111}", "form": "glide set, with a 5/7 ring and its core atoms paired along the line (rings as seen along the line)", "defect": "interstitial O", "series": ["Interstitials at the perfect 60° dislocation (glide set) in Si, by defect", "Interstitial O at the dislocations of Si, by dislocation", "Interstitial O at the perfect 60° dislocation (glide set) in diamond-cubic elements, by host"], "definition": "The defect's energy in the perfect crystal less that at its best place found at the core, each over the same cell without it, so that a positive value means attraction. The defect is defined by the atoms added and removed, and may take any shape. The main value has the Fermi level at the middle of each method's own gap, and on each side the charge that HSE06 makes stable there, among those found. The cores' own bands keep their filling.", "cell": "A periodic cell of 576 atoms, 15.4 Å long along the line, has two straight dislocations of opposite sign. Each lies 18 Å from the nearest other, and the cell was strained to cancel its mean stress, except along the line. They were begun undissociated, and the cell is too small for widely split partials. One dislocation takes the defect.", "method": "Plane-wave PAW DFT in our DFT code, at 0 K, with no vibrations or spin–orbit coupling. Every run has a cutoff of 330 eV (the middle of its fade, and below the program's default for many elements) and Gaussian smearing of 0.01 eV. r²SCAN relaxed the structures, at its own lattice. The values in HSE06 and a dielectric-dependent r²SCAN hybrid (8.5% exact exchange, which is 1/ε∞ in r²SCAN) are single points on those. Each supercell's energy follows our DFT code's search for lower electronic states, magnetic ones included. The reference is a perfect supercell of 576 atoms with the same length along the line. Forces are under 0.02 eV/Å, at the k-point (¼, ¼, ¼). Charged cells have Kumagai and Oba's correction, with r²SCAN's static permittivity (a mean of 11.7), and the two cells are aligned by the potential at the atoms farthest from the cores. A charge counts only where our own test finds its carriers bound to the defect, and not spread through the cell or along a core. A carrier that only a hybrid's own relaxation would trap is missed.", "search": "At the core the learned potential PET-MAD made 96 relaxations, from unlike hollows and other places and from random leaps. At each charge of the main search another learned potential relaxed 76 starts. In 32 more in all, the interstitial had changed places with a near atom. DFT relaxed 4 structures: the lowest of those. The perfect crystal was searched likewise, with 1 in DFT.", "known_errors": "This kind of calculation missed its small check against measurements. In Si, r²SCAN binds neutral O 44% and neutral B 90% more strongly than measured, and neutral Au 53% more weakly, though measurements average over sites. A weaker check of sites, mostly against images of nitride alloys, passed with 9 of 10: in eight cases in GaN, AlN and diamond (four from one experiment) r²SCAN puts the solute on the observed side of the core, as its size alone would, and in GaN it picks the dislocation that gathers more Al, but not the one that gathers more Mg. Binding energies in other hosts, and the charge levels, are unchecked. In 15 repeats, a cell with 1.8 times the atoms changed r²SCAN's binding by 0.025 eV (3%) on average, and by up to 0.08 eV (20%) for a charged dopant in GaAs. In 5, a longer line changed it by 0.016 eV (1%) on average. In 29 random cases, two searches from different seeds, one twice as wide and neither with exchanges of atoms, gave main values within 0.05 eV in 25. For a vacancy and an interstitial in SiC they differed by 0.6 and 0.7 eV (19 and 66%). In 6 cases the energy at some charge differed by over 0.1 eV, so the other charges and the levels are less sure. On 67 bindings in 14 semiconductors, r²SCAN in VASP differed by 0.024 eV (2%) on average, and at most by 0.18 eV (43%), for Cu in InP. That leaves out five in which VASP ended in another spin state, and those in which it gave no value. In 58 tests of r²SCAN, PBEsol and RPBE on small cells, these settings gave forces within 0.5% of those at 600 eV with the default cores.", "doubts": ["Some of these results are doubtful; see the notes after them."], "charge": {"at_the_core": 0, "in_the_perfect_crystal": 0}, "binding_energy_eV": {"r²SCAN": 1.44, "HSE06": 1.46, "dielectric-dependent r²SCAN hybrid": 1.47}, "agreement": "All find attraction. They span 0.03 eV, or 2% of their mean size.", "charge_levels": {"about": "Transitions between the charges that count, in eV above the perfect crystal's valence edge, so with no shallow, hydrogen-like ones. HSE06 has only the charges that r²SCAN makes stable in or near its gap, at the core or in the crystal. The core's are given only within the window in which the clean core stays neutral, as judged by the clean array's bands and by opening a bond to trap two carriers.", "r²SCAN": {"crystal's_gap": 0.77, "in_the_perfect_crystal": "none found", "window": [0.21, 0.34], "at_the_core": "none found", "binding_eV_with_the_Fermi_level_at_the_window's_ends": [1.44, 1.44]}, "HSE06": {"crystal's_gap": 1.15, "in_the_perfect_crystal": "none found", "window": [0.23, 0.73], "at_the_core": "none found", "binding_eV_with_the_Fermi_level_at_the_window's_ends": [1.46, 1.46]}}, "by_place": {"about": "r²SCAN's binding at each unlike place that it relaxed, with the charge 0 there and in the perfect crystal.", "columns": ["x from the core's middle (Å)", "y", "the clean site's volume (% over the crystal's)", "nearest atoms", "binding (eV)"], "rows": [[0.6, -3.0, 7.3, "2 Si at 1.65 Å", 1.44], [0.6, -3.0, 8.5, "2 Si at 1.65 Å", 1.36], [-1.0, -3.0, 10.2, "2 Si at 1.63–1.64 Å", 0.96], [-2.6, -0.3, 3.0, "2 Si at 1.63–1.64 Å", 0.86]]}, "structures_in_r²SCAN": {"about": "Of the main states. Atoms are given in Å from the guest, with z along the line, and at the core y normal to {111}. The crystal's nearest neighbours are 2.36 Å apart. An interstitial's clean site is the six nearest atoms of the clean cell. A Löwdin charge depends on its basis, and suits only a comparison of the two places.", "clean_core": {"period_ang": 7.7, "in_7.70_ang_of_line": {"rings_of_3_4_5_or_7_atoms": {"5": 5, "7": 6}, "atoms_without_their_four_usual_neighbours": {}}, "shortest_and_longest_bonds_ang": {"Si–Si": [2.28, 2.54]}, "least_and_greatest_bond_angle_deg": [91, 138]}, "at_the_core": {"ang_from_the_core's_middle": 3.1, "side": "away from the extra half-plane (stretched)", "clean_site's_Voronoi_volume_percent_over_the_crystal's": 7.3, "electron's_potential_energy_at_the_clean_site_over_the_far_atoms'_eV": -0.31, "nearest_atoms": "2 Si at 1.65 Å", "host_atoms_that_moved_over_0.3_bonds": 0, "Lowdin_charge_e": -0.79, "moment_added_to_the_cell_muB": 0.0, "atoms": ["O 0.00 0.00 0.00", "Si -1.45 -0.77 -0.10", "Si 1.65 0.07 0.12", "Si -2.58 -0.02 1.81", "Si 2.14 2.38 0.22", "Si 2.51 -0.88 -1.84", "Si -2.57 -0.06 -2.12", "Si 2.50 -0.89 2.09", "Si -1.20 -3.19 -0.05", "Si -1.18 3.49 0.92", "Si 1.15 3.26 -1.70", "Si 1.28 -0.03 -3.72", "Si -1.13 3.46 -1.52", "Si -1.17 -0.71 3.73", "Si 0.96 3.32 2.03", "Si -3.06 2.31 1.53", "Si 1.28 -0.03 3.95", "Si -1.17 -0.71 -3.93"]}, "in_the_perfect_crystal": {"nearest_atoms": "2 Si at 1.61 Å", "host_atoms_that_moved_over_0.3_bonds": 0, "Lowdin_charge_e": -0.81, "moment_added_to_the_cell_muB": 0.0, "relaxation_volume_from_the_cell's_pressure_ang3": 12.3, "atoms": ["O 0.00 0.00 0.00", "Si 0.61 -0.45 -1.42", "Si -0.90 0.61 1.19", "Si 0.36 -0.28 2.93", "Si 2.75 0.46 -1.22", "Si 0.46 -2.77 -1.21", "Si -0.77 2.93 0.92", "Si -3.03 -0.28 0.92", "Si -0.70 0.47 -3.10", "Si 2.59 0.49 2.74", "Si 3.71 -0.31 0.80", "Si 0.38 -2.63 2.74", "Si 1.51 -3.43 0.80", "Si 1.49 3.60 0.84", "Si 2.61 2.82 -1.10", "Si -2.92 -2.64 0.84", "Si -1.81 -3.43 -1.10", "Si -0.70 2.83 -3.00", "Si -1.83 3.62 -1.07", "Si -2.92 -0.31 -3.00", "Si -4.04 0.49 -1.07"]}}, "notes_on_the_results": {"doubts": ["In r²SCAN the clean cell would itself take up charge at that Fermi level, so the neutral line isn't the true reference there."]}, "run_times": ["r²SCAN relaxation of the host alone in the dipole's cell, with a search for lower electronic states, in our DFT code (576 atoms): 521 s on 32 vCPUs (Intel Xeon).", "a search of a defect's sites and shapes, with the learned potential PET-MAD, 2 runs (576 atoms): 295 to 320 s each on 16 vCPUs (AMD EPYC, Intel Xeon).", "r²SCAN relaxation of the defect in the dipole's cell, with a search for lower electronic states, in our DFT code, 4 runs (577 atoms): 417 to 584 s each on 32 vCPUs (AMD EPYC, Intel Xeon).", "relaxations with a learned potential, and not DFT, 8 runs (577 atoms): 4 to 19 s each on one shared H100.", "HSE06 single point of the defect in the dipole's cell, with a search for lower electronic states, in our DFT code (577 atoms): 52 s on one H100.", "HSE06 single point of the host alone in the dipole's cell, with a search for lower electronic states, in our DFT code (576 atoms): 46 s on one H200.", "r²SCAN relaxation of carriers that the clean core traps, in the dipole's cell, with a search for lower electronic states, in our DFT code, 2 runs (576 atoms): 480 to 506 s each on 32 vCPUs (AMD EPYC).", "dielectric-dependent r²SCAN hybrid single point of the defect in the dipole's cell, with a search for lower electronic states, in our DFT code (577 atoms): 66 s on one H100.", "dielectric-dependent r²SCAN hybrid single point of the host alone in the dipole's cell, with a search for lower electronic states, in our DFT code (576 atoms): 60 s on one H200.", "r²SCAN relaxation of the host alone in the perfect supercell, with a search for lower electronic states, in our DFT code (576 atoms): 321 s on 32 vCPUs (AMD EPYC).", "r²SCAN relaxation of the defect in the perfect supercell, with a search for lower electronic states, in our DFT code (577 atoms): 422 s on 32 vCPUs (AMD EPYC).", "HSE06 single point of the defect in the perfect supercell, with a search for lower electronic states, in our DFT code (577 atoms): 52 s on one H200.", "HSE06 single point of the host alone in the perfect supercell, with a search for lower electronic states, in our DFT code (576 atoms): 47 s on one H100.", "dielectric-dependent r²SCAN hybrid single point of the defect in the perfect supercell, with a search for lower electronic states, in our DFT code (577 atoms): 75 s on one H200.", "dielectric-dependent r²SCAN hybrid single point of the host alone in the perfect supercell, with a search for lower electronic states, in our DFT code (576 atoms): 56 s on one H200."]}